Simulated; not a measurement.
{"formula": "Ag7TaS6", "space_group": "Pc", "property": "band gap", "method": {"name": "HSE06, without phonons or spin–orbit coupling, but for the values that name the coupling", "program": "dft", "known_error": "In our tests on nine compounds of Cu with an early transition metal, HSE06 was usually too wide, by 0.3 eV on average, and in two such oxides of Ag it was within 0.25."}, "notes": ["The change that spin–orbit coupling makes to the gap is from HSE06 made self-consistent with it.", "Coordinates of k are in the reciprocal axes of the conventional cell."], "caution": "The crystal's structure or ground state is in some doubt; see the notes after the results.", "structure": {"cell": {"a": 7.75, "b": 7.264, "c": 13.249, "beta": 126.58}, "sites": [["Ag", "2a", 0, 0.0147, 0], ["Ag", "2a", 0.0302, 0.4277, 0.9606], ["Ag", "2a", 0.2802, 0.4695, 0.7588], ["Ag", "2a", 0.4436, 0.1406, 0.9361], ["Ag", "2a", 0.6183, 0.2134, 0.7972], ["Ag", "2a", 0.8293, 0.344, 0.5662], ["Ag", "2a", 0.9599, 0.0347, 0.1987], ["Ta", "2a", 0.5727, 0.2479, 0.2615], ["S", "2a", 0.4624, 0.2341, 0.3892], ["S", "2a", 0.4212, 0.0115, 0.1198], ["S", "2a", 0.443, 0.4931, 0.6381], ["S", "2a", 0.8188, 0.273, 0.0325], ["S", "2a", 0.9391, 0.2471, 0.3629], ["S", "2a", 1.0669, 0.2691, 0.7964]], "relaxed_in": "r²SCAN", "starting_structure": "a measured one from the Crystallography Open Database"}, "values": {"band_gap_eV": 1.69, "gap_type": "direct", "valence_top_at": "Γ", "conduction_bottom_at": "Γ", "least_direct_gap_eV": 1.69, "band_gap_with_spin_orbit_eV": 1.68, "gap_type_with_spin_orbit": "indirect, but nearly direct", "least_direct_gap_with_spin_orbit_eV": 1.69}, "ground_state": {"method": "r²SCAN", "program": "dft", "energy_above_hull_meV_per_atom": 8, "band_gap_eV": 1.1, "band_gap_with_spin_orbit_eV": 1.09, "magnetic_order": "none"}, "notes_on_the_results": {"notes": ["The valence bands are as high at a point near k = (0, 0, 0.22), to within 0.01 eV.", "The remaining notes are on the crystal's structure and ground state.", "The crystal's relaxation moved far from the starting structure.", "Learned potentials relaxed some other structures of this formula and put them higher, and DFT didn't calculate them, so one may still be lower."]}, "run_times": {"this_property": ["HSE06 single point with band energies (28 atoms, 24 k-points, bands at 6 k-points): 2.1 min on 32 vCPUs (AMD EPYC).", "HSE06 single point with band energies (28 atoms, 8 k-points, bands at 1 k-point): 72 s on 16 vCPUs (AMD EPYC).", "HSE06+SOC single point with band energies (28 atoms, 8 k-points, bands at 1 k-point): 22 min on 8 vCPUs (AMD EPYC).", "Together these used 4.4 vCPU-hours."]}}